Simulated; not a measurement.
{"formula": "K4Mg3H10", "space_group": "I4/mmm", "property": "relaxed structure and formation energy", "method": {"name": "r²SCAN", "program": "dft", "known_error": "On compounds other than oxides and halides in our tests, it missed measured formation enthalpies by 0.06 eV per atom and volumes by 1.6% on average. Its competing phases and elements may have used any of our builds. Put on one zero, their energies agreed within 0.13 meV per atom in nine of ten, but about one magnetic run in fifty ended in another state."}, "notes": ["A learned potential took the relaxation's first steps, and DFT finished it. No distortion of lower symmetry was looked for, except any that an order of spins or orbitals brings, so the crystal may be unstable against one.", "The hull is built from a list of measured and predicted phases of these elements, in the same method. Most of those were relaxed by a learned potential and then loosely by DFT, which in a few left the potential's cell as it was.", "The formation energy leaves out zero-point energy, which matters with so much hydrogen.", "A label such as K1 counts that element's sites, in the structure's order.", "The formation energy is relative to bcc K, hcp Mg and H₂ molecules.", "Our list of phases has no other structure of this formula, so none was compared.", "The gap in r²SCAN is typically 20 to 30% too narrow, by our tests."], "values": {"formation_energy_eV_per_atom": -0.357, "energy_above_hull_meV_per_atom": 0, "cohesive_energy_eV_per_atom": 2.23, "band_gap_eV": 3.73, "gap_is_direct": false, "least_direct_gap_eV": 4.31, "density_g_per_cm3": 1.69, "volume_Å3_per_atom": 13.87, "magnetic_order": "none", "dimensions_of_bonding": 3, "is_polar": false, "nearest_neighbours_Å": {"Mg–H": 1.99, "K–H": 2.79}, "neighbours": {"K1": "9 H (4 at 2.79, 1 at 2.82 and 4 at 2.83 Å)", "K2": "12 H (4 at 2.82 and 8 at 2.83 Å) [KH₁₂ cuboctahedron]", "Mg1 and Mg2": "6 H at 1.99 to 2.00 Å [MgH₆ octahedron]", "H1, H2 and H4": "2 Mg at 2.00 Å (179 to 180° apart) and 4 K at 2.79 to 2.83 Å", "H3": "1 Mg at 1.99 Å and 5 K (1 at 2.82 and 4 at 2.83 Å)"}, "shortest_distances_of_other_pairs_Å": {"K–Mg": 3.43, "K–K": 3.95, "Mg–Mg": 4.0}, "lowest_mixture_of_other_formulas": [{"formula": "K3Mg2H7", "space_group": "I4/mmm", "share_of_atoms": 0.706, "formation_energy_eV_per_atom": -0.355, "structure_is_from": "Alexandria"}, {"formula": "KMgH3", "space_group": "Pm-3m", "share_of_atoms": 0.294, "formation_energy_eV_per_atom": -0.359, "structure_is_from": "the Materials Project"}], "energy_above_that_mixture_meV_per_atom": 0}, "structure": {"cell": {"a": 3.999, "c": 29.49}, "sites": [["K", "4e", 0, 0, 0.2987], ["K", "4e", 0, 0, 0.4326], ["Mg", "2a", 0, 0, 0], ["Mg", "4e", 0, 0, 0.1356], ["H", "4c", 0, 0.5, 0], ["H", "4e", 0, 0, 0.0677], ["H", "4e", 0, 0, 0.2032], ["H", "8g", 0, 0.5, 0.1352]], "relaxed_in": "r²SCAN", "before_relaxation": {"source": "a calculated one from the Alexandria database", "space_group": "I4/mmm", "cell": {"a": 4.002, "c": 29.435}, "sites": [["K", "4e", 0, 0, 0.2983], ["K", "4e", 0, 0, 0.4323], ["Mg", "2a", 0, 0, 0], ["Mg", "4e", 0, 0, 0.1362], ["H", "4c", 0, 0.5, 0], ["H", "4e", 0, 0, 0.0679], ["H", "4e", 0, 0, 0.2039], ["H", "8g", 0, 0.5, 0.1357]]}}, "notes_on_the_results": {"notes": ["Through its 6 H, Mg1 shares corners with 6 Mg (Mg–H–Mg 180°). Through its 6 H, Mg2 shares corners with 5 Mg (Mg–H–Mg 179 to 180°). That count leaves out K.", "The relaxed crystal is itself among the listed phases, one from Alexandria.", "No moments survive from a start with parallel spins.", "The band gap is indirect, from Γ to the zone-boundary point k = (0.5, 0.5, 0). The least direct gap lies at a point near k = (0.5, 0, 0). Here k is in the reciprocal axes of the conventional cell."]}, "run_times": {"relaxation_and_ground_state": ["The learned potential PET-MAD, first guess at the structure, which DFT may not use (17 atoms): 12 s on 4 vCPUs (Intel Xeon).", "r²SCAN single point, 2 runs (17 atoms): 12 s (49 k-points, spin-polarised) and 27 s (200 k-points) on 4 vCPUs.", "r²SCAN relaxation (17 atoms, 49 k-points, 5 steps): 6 s on 4 vCPUs (Intel Xeon 6975P-C).", "r²SCAN single point with band energies (17 atoms, 49 k-points, bands at 44 k-points): 10 s on 4 vCPUs (AMD EPYC).", "r²SCAN single point with band energies (17 atoms, 49 k-points, bands at 23 k-points): 4 s on 16 vCPUs (AMD EPYC).", "Together these used 5.5 vCPU-minutes."]}}